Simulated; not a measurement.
{"formula": "SiC", "space_group": "F-43m", "property": "the optical frequencies, with the atoms that move in each", "method": {"name": "lattice dynamics at Γ, starting from the crystal as relaxed in BEEF-vdW", "program": "VASP 6.6.1", "run_in": "BEEF-vdW", "as_run": ["VASP calculated the vibrations at Γ from displacements in BEEF-vdW, for the relaxed crystal."], "in_general": "The harmonic frequencies at the zone centre of the primitive cell are calculated in the ground state's own method and magnetic order, for a metal or an insulator. They leave out the longitudinal shift, anharmonicity and the rest of the zone, so they can't show that a crystal is stable. Against 15 or more crystals' measurements, r²SCAN's and HSE06's highest frequency was typically 2 or 3% off, more if soft. Our DFT code gives the force constants, or VASP the forces on displaced atoms, from which our own scripts take them. The scripts impose the crystal's symmetry and the acoustic sum rule, and find the modes."}, "notes": ["VASP calculated the vibrations at Γ from displacements in BEEF-vdW, for the relaxed crystal."], "structure": {"cell": {"a": 4.372}, "sites": [["Si", "4a", 0, 0, 0], ["C", "4c", 0.25, 0.25, 0.25]], "relaxed_in": "BEEF-vdW", "starting_structure": "a measured one from the Crystallography Open Database"}, "values": {"lowest_optical_vibration_at_Γ_in_cm⁻¹": 779, "highest_vibration_at_Γ_without_the_longitudinal_shift_in_cm⁻¹": 779}, "notes_on_the_results": {"notes": ["Optical vibrations at Γ in cm⁻¹: 779 (×3). Its kinetic energy is 70% C and 30% Si. In a polar crystal these are the transverse frequencies.", "Each element's frequency in cm⁻¹, if one of its atoms moved in every primitive cell, all in step, with the other atoms held, as a root mean square over sites and directions: Si 426 and C 652. That leaves out the forces between an atom and its own copies, the nearest 3.1 Å away, so an atom that moved alone could be far faster. The root mean square of all the frequencies at Γ, with the three acoustic ones as zero, is 551 cm⁻¹."]}, "run_times": {"this_calculation": ["VASP, BEEF-vdW forces in one displaced cell for Γ phonons, 2 runs (2 atoms, 432 k-points): 13 to 15 s each on 16 vCPUs."]}}